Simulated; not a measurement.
{"material": "amorphous Zn₃₉Sn₃₁Mg₃₀ oxide", "family": "amorphous oxide semiconductors", "design": {"base": "Zn", "second": "Mg", "second_percent": 30, "third": "Sn", "third_percent": 31, "fourth": null, "fourth_percent": 0}, "nominal_atomic_percent": {"Mg": 12.99, "O": 56.71, "Sn": 13.42, "Zn": 16.88}, "method": "One cell of this glass, which learned potentials quenched from the melt and DFT then relaxed. One cell's values scatter about the glass's. Springs kept the hot anions from pairing. So fast a quench leaves more disorder than a real glass has, and the composition may really crystallise or unmix. VASP then calculated the cells in r²SCAN+rVV10 at one k-point, without spin. A cell counts as relaxed if no force is over 0.15 eV/Å. A learned potential proposes how the ions follow a strain or a field, and directions in which it slides are pinned. That can leave one cell's modulus a fifth too high. The moduli are Voigt's averages, an upper bound. Neighbours are counted within 1.32 times the cation's usual distance to its three nearest anions, and their means are over the cations. The mean bond length averages each kind of bond's median. The formation energy is from the elements' crystals and molecules, whose runs had their own cutoff and k-meshes, with no correction. The electrons' responses are plain r²SCAN's. ε∞ is from our DFT code, by perturbation theory on a 3×3×3 mesh, with the cells as VASP had relaxed them. The ions' part of κ is VASP's, with Born charges from a finite field at one k-point. The spectrum is VASP's, of independent electrons on a 3×3×3 mesh, with the empty bands raised by HSE06's shift. Tauc's line is fitted where α is 30,000 to 200,000 per cm, and no gap is given where it ends well below the cells' lowest transitions. The index is at 633 nm, from our DFT code's ε∞, with that spectrum's dispersion.", "check_against_measurements": {"summary": "Against measurements on dense films and bulk glasses of oxides and oxynitrides, this method's mean error, and its root-mean-square error in a change, were: density 1% low and 5% (45 cases); Young's modulus 18% low and 21% (29 cases); index 1% high and 3% (34 cases); dielectric constant κ 3% low and 37% (76 cases); Tauc gap 13% low and 23% (31 cases, and 1 with no value). Over amorphous materials of all sorts, they were 1% high and 2% for 50 bond lengths, and 1% high and 13% for 53 coordination numbers. No formation energy or thermal conductivity was compared. Those cases had ε∞ from VASP's finite field at one k-point, so the index and κ with our DFT code's ε∞ haven't been compared with measurements.", "properties": {"density": {"bar": "met", "least_change_taken_as_resolved": "12%"}, "Young's modulus": {"bar": "missed, with an error in a change of 21% (23% among films), against a bar of 11% and 64% for predicting no change", "least_change_taken_as_resolved": "26%"}, "refractive index": {"bar": "missed, with an error in a change of 4.1% among films, against a bar of 3.5% and 19% for predicting no change", "least_change_taken_as_resolved": "7%"}, "dielectric constant κ": {"bar": "missed, with an error in a change of 37% (45% among films), against a bar of 15% and 90% for predicting no change", "least_change_taken_as_resolved": "57%"}, "mean bond length": {"bar": "missed, with an error in a change of 2.7% among films, against a bar of 2% and 22% for predicting no change", "least_change_taken_as_resolved": "4%"}, "mean coordination number": {"bar": "missed, with an error in a change of 13% (15% among films), against a bar of 10% and 69% for predicting no change", "least_change_taken_as_resolved": "17%"}}}, "atoms_in_the_cell": {"Mg": 13, "O": 56, "Sn": 13, "Zn": 17}, "density_g_per_cm3": 5.488, "youngs_modulus_gpa": 124.945, "mean_coordination": 5.047, "mean_bond_length_angstrom": 2.045, "formation_energy_ev_per_atom": -2.009, "static_dielectric_constant": 13.85, "refractive_index": 2.01, "bulk_modulus_gpa": 104.17, "shear_modulus_gpa": 48.052, "electronic_dielectric_constant": 3.88, "hse06_gap_between_levels_at_gamma_ev": 2.614, "failures": [], "structure_from_the_learned_potential": {"cubic_cell_side_angstrom": 10.552, "positions_angstrom": {"Mg": [[7.595, 5.511, 10.338], [8.588, 1.759, 3.198], [1.885, 3.707, 0.577], [7.828, 2.501, 8.272], [4.885, 3.368, 9.543], [5.046, 8.842, 6.458], [2.005, 1.541, 8.986], [5.405, 6.692, 4.184], [10.518, 4.271, 8.662], [3.652, 9.12, 3.48], [6.553, 3.814, 2.026], [10.055, 10.295, 8.946], [6.247, 8.678, 1.76]], "O": [[7.109, 3.021, 3.93], [1.616, 0.588, 5.096], [8.017, 5.153, 1.862], [4.077, 4.562, 8.239], [5.31, 5.152, 2.912], [3.125, 10.458, 10.033], [6.047, 1.789, 9.28], [8.561, 1.113, 6.848], [9.806, 7.166, 2.496], [4.686, 5.288, 5.648], [1.99, 5.626, 6.903], [2.531, 10.207, 2.254], [9.262, 6.757, 10.189], [4.484, 7.366, 7.604], [10.318, 3.364, 6.94], [0.659, 2.677, 9.854], [4.688, 2.51, 5.415], [10.028, 1.296, 1.797], [4.199, 8.042, 4.97], [7.258, 5.984, 5.273], [6.36, 7.259, 0.366], [0.366, 9.615, 10.525], [7.355, 0.299, 3.69], [2.291, 3.937, 4.534], [7.656, 2.225, 1.333], [10.238, 2.084, 4.311], [9.187, 7.855, 5.092], [6.451, 9.683, 9.131], [4.436, 0.108, 4.387], [9.715, 5.008, 4.533], [7.114, 3.898, 7.085], [9.737, 6.043, 7.262], [4.212, 10.397, 7.209], [2.621, 2.369, 7.198], [5.381, 10.521, 1.219], [8.732, 1.097, 9.647], [8.714, 3.916, 9.61], [0.131, 4.171, 1.674], [7.936, 9.531, 0.931], [2.154, 2.277, 2.214], [2.977, 5.081, 1.642], [0.787, 0.513, 7.776], [4.326, 7.661, 2.373], [6.958, 8.881, 6.242], [7.07, 6.616, 8.365], [1.491, 7.488, 1.345], [3.733, 7.232, 10.246], [3.356, 2.47, 10.33], [1.654, 7.911, 8.643], [8.997, 8.735, 8.205], [5.784, 4.586, 0.193], [10.321, 9.866, 3.349], [1.125, 5.349, 9.898], [1.663, 7.044, 4.467], [4.857, 2.383, 2.378], [6.96, 7.768, 3.324]], "Sn": [[3.223, 4.102, 6.369], [2.15, 8.686, 10.415], [10.497, 1.503, 6.297], [7.029, 0.641, 0.154], [5.791, 1.487, 3.936], [1.023, 0.862, 3.114], [3.626, 1.098, 1.249], [9.529, 2.628, 0.382], [4.761, 6.082, 1.121], [3.381, 1.008, 5.913], [8.152, 7.275, 6.773], [0.036, 6.1, 0.964], [8.341, 6.244, 3.501]], "Zn": [[5.61, 5.601, 7.516], [10.445, 7.282, 8.658], [3.093, 7.047, 6.107], [2.515, 6.633, 2.791], [0.505, 3.861, 3.661], [6.266, 4.094, 5.342], [9.782, 9.671, 1.497], [8.787, 4.338, 6.21], [7.822, 9.179, 4.434], [3.652, 3.878, 3.116], [5.416, 7.825, 9.218], [4.781, 0.237, 8.952], [2.74, 6.153, 8.811], [0.477, 5.941, 5.692], [7.978, 8.251, 9.95], [0.237, 8.164, 3.942], [7.636, 10.157, 7.54]]}}, "structure_relaxed_by_dft": {"cubic_cell_side_angstrom": 10.537, "positions_angstrom": {"Mg": [[7.586, 5.502, 10.314], [8.576, 1.753, 3.189], [1.887, 3.704, 0.572], [7.805, 2.504, 8.263], [4.876, 3.365, 9.538], [5.046, 8.807, 6.487], [2.0, 1.545, 8.961], [5.387, 6.694, 4.182], [10.501, 4.281, 8.642], [3.632, 9.108, 3.462], [6.55, 3.805, 2.011], [10.043, 10.276, 8.944], [6.241, 8.67, 1.765]], "O": [[7.112, 3.02, 3.917], [1.61, 0.583, 5.079], [8.027, 5.136, 1.848], [4.076, 4.547, 8.226], [5.325, 5.142, 2.915], [3.116, 10.449, 10.004], [6.037, 1.792, 9.273], [8.535, 1.131, 6.826], [9.79, 7.165, 2.501], [4.67, 5.293, 5.633], [1.981, 5.613, 6.902], [2.506, 10.159, 2.206], [9.244, 6.748, 10.175], [4.46, 7.333, 7.607], [10.306, 3.368, 6.923], [0.662, 2.679, 9.832], [4.703, 2.508, 5.406], [10.014, 1.286, 1.791], [4.196, 8.069, 4.971], [7.249, 5.978, 5.279], [6.356, 7.243, 0.38], [0.367, 9.606, 10.526], [7.337, 0.295, 3.675], [2.295, 3.907, 4.527], [7.644, 2.216, 1.33], [10.221, 2.08, 4.3], [9.184, 7.85, 5.1], [6.429, 9.668, 9.115], [4.372, 0.156, 4.299], [9.693, 4.998, 4.526], [7.078, 3.897, 7.082], [9.72, 6.027, 7.266], [4.246, 10.402, 7.164], [2.613, 2.358, 7.174], [5.371, 10.499, 1.222], [8.717, 1.094, 9.623], [8.702, 3.913, 9.591], [0.149, 4.159, 1.676], [7.916, 9.514, 0.93], [2.166, 2.258, 2.218], [2.985, 5.06, 1.64], [0.774, 0.512, 7.759], [4.317, 7.634, 2.394], [6.948, 8.864, 6.24], [7.057, 6.612, 8.365], [1.483, 7.464, 1.355], [3.732, 7.24, 10.251], [3.345, 2.468, 10.309], [1.668, 7.923, 8.637], [8.985, 8.726, 8.195], [5.782, 4.579, 0.193], [10.29, 9.846, 3.363], [1.123, 5.351, 9.88], [1.661, 7.013, 4.478], [4.864, 2.386, 2.349], [6.949, 7.756, 3.328]], "Sn": [[3.218, 4.099, 6.361], [2.153, 8.68, 10.428], [10.475, 1.508, 6.281], [7.018, 0.636, 0.155], [5.783, 1.494, 3.912], [1.015, 0.848, 3.101], [3.621, 1.09, 1.238], [9.517, 2.619, 0.377], [4.759, 6.073, 1.124], [3.375, 1.011, 5.878], [8.148, 7.268, 6.775], [0.024, 6.085, 0.968], [8.323, 6.231, 3.493]], "Zn": [[5.622, 5.572, 7.502], [10.452, 7.269, 8.655], [3.074, 7.048, 6.088], [2.502, 6.602, 2.797], [0.507, 3.854, 3.658], [6.25, 4.092, 5.315], [9.755, 9.612, 1.513], [8.759, 4.328, 6.199], [7.822, 9.171, 4.432], [3.655, 3.859, 3.11], [5.408, 7.815, 9.215], [4.768, 0.258, 8.925], [2.755, 6.168, 8.789], [0.466, 5.91, 5.7], [7.961, 8.233, 9.93], [0.247, 8.153, 3.961], [7.622, 10.158, 7.526]]}}, "run_times": ["r²SCAN response to a field in our DFT code, 4 runs (99 to 102 atoms): 25 to 27 s each on one H100."]}